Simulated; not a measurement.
{"formula": "Rb2PtSe2", "space_group": "Immm", "property": "refractive index and optical absorption", "method": {"name": "r²SCAN+rVV10 by independent particles, moved to HSE06's gap, without excitons, local fields, phonons or spin–orbit coupling", "program": "dft", "known_error": "In our tests on 54 crystals with direct gaps over 1.2 eV, it missed the refractive index measured below the gap by 3% on average, while Abbe numbers were about a quarter too high, and absorption near the edge was often only half the measured."}, "notes": ["If p, d or f levels of Pt form a band edge, spin–orbit coupling mixes them, which can brighten a weak or forbidden transition, though not one that parity forbids, and can shrink the spread between polarisations.", "The onsets share the error of HSE06's gap. In our tests on nine compounds of Pd, Pt or Ir without moments, none an oxide, fluoride or chloride, HSE06 missed the measured gap by 0.3 eV on average, either way.", "Coordinates of k are in the reciprocal axes of the conventional cell.", "The remaining notes are on the crystal's structure and ground state.", "The gap in r²SCAN+rVV10 is typically 20 to 30% too narrow, by our tests."], "caution": "Some of these results are doubtful; see the notes after them.", "values": {"refractive_index_at_long_wavelengths": 2.35, "electronic_permittivity": 5.52, "refractive_index_at_589_nm": 2.53, "refractive_index_at_589_nm_by_polarisation": {"along a": 2.92, "along b": 2.52, "along c": 2.08}, "birefringence_at_long_wavelengths": 0.633, "birefringence_at_589_nm": 0.84, "abbe_number": null, "onset_of_direct_absorption_at_1_per_μm_eV": 2.75, "onset_above_band_gap_eV": 0.69, "onset_of_direct_absorption_at_10_per_μm_eV": 3.25, "direct_absorption_at_589_nm_per_μm": 0, "efficiency_of_an_ideal_solar_cell_0.5_μm_thick_by_direct_absorption_percent": 5.3}, "structure": {"cell": {"a": 3.78, "b": 7.55, "c": 10.059}, "sites": [["Rb", "4i", 0, 0, 0.3031], ["Pt", "2b", 0, 0.5, 0.5], ["Se", "4g", 0, 0.215, 0]], "relaxed_in": "r²SCAN+rVV10", "starting_structure": "a calculated one from the Materials Project"}, "ground_state": {"method": "r²SCAN+rVV10", "program": "dft", "energy_above_hull_meV_per_atom": 0, "magnetic_order": "none"}, "notes_on_the_results": {"notes": ["Every transition is moved up by 0.81 eV, which makes the least direct gap 2.69 eV, as in HSE06. The band gap in HSE06 is 2.06 eV, and without phonons nothing is absorbed between the two.", "The transition across r²SCAN+rVV10's least direct gap, at a point near k = (0.22, 0.46, 0.06), is forbidden or nearly so: its Kane energy 2|p|²/m is under 0.01 eV. The first transition at that point whose mean Kane energy is 1 eV or more lies 1.14 eV higher.", "Some polarisation reaches 1 per μm at 2.71 eV, and at 2.92 eV all of them do, a spread of 0.21 eV. By axis, it is first reached at 2.82 eV along a, 2.71 eV along b and 2.92 eV along c. In between, the strongest absorption falls back to 1.8 per μm, at 2.91 eV.", "Up to 10 eV, the mean ε₂, smoothed, has peaks of 10 at 3.9 eV and 8.0 at 6.3 eV.", "The mean index rises by 0.1911 from 656 to 486 nm, for an Abbe number of 8.0, which doesn't count, since the crystal absorbs at or near those wavelengths.", "Sunlight (AM1.5G) offers 13.2 mA/cm² above the band gap of 2.06 eV, of which a film 500 nm thick on a mirror, with no reflection at its front, absorbs 3.3 by direct transitions. With only the radiative loss of a perfect absorber with that gap, a film's efficiency would be 5.3%. With so indirect a gap a real film also absorbs with a phonon's help, as silicon does, and could be far more efficient.", "Spin–orbit coupling, which is left out, narrows the least direct gap by 0.10 eV, and may move the onsets by as much.", "The remaining notes are on the crystal's structure and ground state.", "Learned potentials relaxed some other structures of this formula and put them higher, and DFT didn't calculate them, so one may still be lower."]}, "run_times": {"this_property": ["HSE06 single point with band energies (5 atoms, 135 k-points, bands at 9 k-points): 20 s on 16 vCPUs (AMD EPYC).", "r²SCAN+rVV10 single point with independent-particle optics, 2 runs (5 atoms, 135 k-points): 10 s (1 k-point for the optics, 15 empty bands) and 81 s (32 empty bands) on 4 vCPUs (AMD EPYC).", "Together these used 11 vCPU-minutes."]}}